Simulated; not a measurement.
{"step": "Mo(N(CH3)2)4* → Mo(N(CH3)2)3* + N(CH3)2*", "covered_by": "H*, 18 in the cell, or 10.8 a nm²", "face": "Mo(321)", "about": "Part of a network of reactions for the thermal atomic layer deposition of Mo on itself. The slab was cut from the crystal at rev-vdW-DF2's lattice (a = 3.149 Å), and is 8.2 Å thick, with its lowest 45% of atoms held. It has narrow (110) terraces, between close-packed steps. In rev-vdW-DF2's tests of this slab with Cl, CO and an adatom, a finer k-mesh than the energies' moved an energy of adsorption by up to 0.02 eV (0.9%), a wider cell (where the site was the same) by 0.010 eV (0.5%), and more held layers by 0.007 eV (0.4%), where the percentages are of those energies' mean size.", "method": "Plane-wave PAW DFT in our DFT code. rev-vdW-DF2 made the structures and vibrations, from starts that learned potentials proposed, and r²SCAN+rVV10, optB88-vdW and RPBE are single points on those structures. optB88-vdW is close kin to rev-vdW-DF2, so their agreement shows little. RPBE has no dispersion, so it binds large fragments too weakly, to the slab and to each other. A star marks what is adsorbed. Energies are electronic, with no zero-point energy unless they say so. PET-MAD ran with D3 dispersion. The slab is Mo99, with its lowest 45 atoms held, in a cell of 1.67 nm² by 27.5 Å, with a dipole correction. Its k-mesh is 2×2 shifted for structures and 2×2 shifted for energies, which are extrapolated from a Gaussian smearing of 0.2 eV. Each energy had a search for lower electronic states. rev-vdW-DF2's also tested for a magnet, and the other methods have spin only where it found one. In a bond or a structure the slab's atoms are marked (s) and the layer's (l), and z is from the slab's highest atom under the layer alone. Atoms count as bonded within 1.22 times the sum of their covalent radii plus 0.1 Å, and hollows of different stacking aren't told apart. Wavenumbers are with the slab held still, so by the reduced mass the stretch of a bond to one of its atoms is too low, by up to about half where that atom is much the lighter. The layer is held still too, so the stretch of a heavy atom's bond to one of its light atoms can be several times too low. The layer's copies are spectators, and whatever the equation names is added to them. Every structure has that same count, which stay whole on the slab but are arranged anew, and its energy is taken against the layer alone, as its own search arranged it, which needn't be the lowest way. What is added can squeeze the spectators into the rest of a small cell, which can cost more than on a wide face at this coverage. Only a metal atom that is added, bare or in a complex, may bond to spectators, and not if one of its ligands is their like. Any other bond to one counts as another species, and so as another step. Whether such a layer would form, or last at a process's temperature, isn't tested here. Each reactant and product is at its lowest found, in a cell of its own with the whole layer. But Mo(N(CH3)2)4* was sought by landing the free molecule, so a lower form may lie behind a barrier. A path may pass through such a form, and the values still count from the given one.", "the_layer_alone_in_rev-vdW-DF2": {"copies_by_their_bonds": {"H to 2 Mo": 9, "H to 3 Mo": 9}}, "search": "The learned potential PET-MAD began 18 scans and 40 guesses with the bonds half made, tried tops in 112 further arrangements of the spectators, and refined the lowest. DFT tried 3 of its lowest paths, and a lower one may exist. Moves between sites, of the spectators too, are taken to be faster than the step.", "known_errors": ["Against 15 barriers of small molecules on Ru, Rh, Ir and NiAl, derived from measurements (three are those of functionals that match molecular beams, one of them RPBE), the mean absolute error was 0.41 eV (46% of the mean size) in rev-vdW-DF2, 0.50 (55%) in r²SCAN+rVV10, 0.35 (39%) in optB88-vdW and 0.16 (18%) in RPBE. On average rev-vdW-DF2 put the 7 from the gas 0.56 eV (77%) too low, the 5 splittings on the surface 0.29 eV (31%) too low and the 3 recombinations 0.28 eV (22%) too high. In rev-vdW-DF2, 29 differences between them of over 0.2 eV (0.87 on average) were 58% off, and 86% had the right sign. So rev-vdW-DF2 missed our pass mark (0.2 eV and 25%, with differences under 50% off and 85% right in sign). RPBE met it. Trends between faces are barely tested. No measured case had a halogen, a precursor or a large ligand, or was on Mo or a silicide.", "In all 26 whole reactions that were checked against tabulated enthalpies (of metal halides, carbonyls and RuO₄), all four methods put the way from the gaseous precursor to the film too far uphill, by a mean 1.6 to 1.9 eV a molecule (47% to 57% of the mean size). Their spread doesn't show this error, and how it's shared among the steps is unknown.", "That check is of clean faces. Among spectators only two values were checked, water's binding among O on Ru and CO's barrier to burning among O on Rh (with 0.44 of a layer, against the measured 0.5), and the mean absolute error was 0.18 eV (20% of the mean size) in rev-vdW-DF2, 0.33 (37%) in r²SCAN+rVV10, 0.18 (21%) in optB88-vdW and 0.27 (30%) in RPBE. These are too few for a pass.", "A lower arrangement may exist. A fragment that is no step's reactant has seldom had such a start.", "Of 161 random states and tops on covered faces, a search twice as long from another seed found one lower by over 0.1 eV for 29 (18%), by 1.12 eV at most, and only a higher one for 25. It found one for 1 of the 2 that had none.", "In 14 random cases with no spin in the narrower cells, VASP's r²SCAN+rVV10 gave the saddles' heights over their two ends within 0.008 eV of this program's on average (1.0% of their mean size), and 0.04 eV at worst."], "outcome": "The top is a saddle that was converged on DFT's forces, with a negative curvature along its mode. DFT relaxations from its two sides gave the structures before and after it. Those could stop at 0.05 eV/Å, so either may be a shelf and no true minimum.", "top_above_the_reactants_eV": {"covered": {"rev-vdW-DF2": 0.19, "r²SCAN+rVV10": 0.27, "optB88-vdW": 0.28, "RPBE": 0.35, "range": "0.16 eV, 59% of their mean size (0.09 eV without RPBE)"}}, "top_above_the_free_molecule_eV": {"covered": {"rev-vdW-DF2": -2.73, "r²SCAN+rVV10": -3.04, "optB88-vdW": -2.52, "RPBE": 0.78, "range": "3.82 eV, 168% of their mean size (0.52 eV without RPBE)", "signs": "differ, but only by RPBE's"}}, "entrance": "PET-MAD pressed the molecule through the layer onto the slab and lifted it off in several ways, and DFT relaxed only the highest point of the lowest one or two, with the height of its centre held and springs that keep its bonds from stretching far, which can raise it. A point whose layer then moved by over 0.8 Å is passed over, so the easiest way in may be lower. It lay 3.6 Å from the slab, and at -0.96 eV against the free molecule in rev-vdW-DF2. So no clear barrier over the gas was seen, but the potential may hide one further in.", "rates": {"about": "By transition-state theory, at kT/h over the highest in free energy of the top and the two sides, with no tunnelling, diffusion or count of equivalent paths. Where two fragments meet, a constant is per site, and is to be multiplied by both coverages. The adsorbate's atoms vibrate harmonically on a rigid slab, with imaginary modes and those under 50 cm⁻¹ raised to that, which understates the entropy of what is loosely bound. They leave out the layer's own vibrations and the entropy of its arrangements. The products apart have no energy here, so no rise to them is counted.", "°C": [200, 300, 400], "forward": {"rev-vdW-DF2_zero_point_change_to_the_top_eV": -0.06, "rev-vdW-DF2_prefactor_over_the_top_at_300_°C_per_s": "3.1e+12", "log10_rate_constant_per_s": {"rev-vdW-DF2": [11.1, 11.3, 11.5], "r²SCAN+rVV10": [10.2, 10.6, 10.9], "optB88-vdW": [10.1, 10.6, 10.9], "RPBE": [9.4, 9.9, 10.3], "range": [1.7, 1.4, 1.2], "range_without_RPBE": [1.0, 0.7, 0.6]}}, "from_the_gas": {"about": "Of an ideal gas that is trapped at every collision, and then either leaves or takes this step, on 15 sites a nm². It assumes a free way to where the path begins, which may be a ready hole in the layer, so the real chance may be orders of magnitude lower.", "collisions_per_site_and_s_at_10_Pa": [4900.0, 4400.0, 4100.0], "log10_chance_per_collision_if_the_way_in_is_free": {"rev-vdW-DF2": [0.0, 0.0, 0.0], "r²SCAN+rVV10": [0.0, 0.0, 0.0], "optB88-vdW": [0.0, 0.0, 0.0], "RPBE": [-18.5, -16.9, -15.7], "range": [18.5, 16.9, 15.7], "range_without_RPBE": [0.0, 0.0, 0.0]}}}, "in_rev-vdW-DF2": {"apart": {"Mo(N(CH3)2)4*": "Mo to 3 Mo; N to 1 Mo (×3)"}, "along_the_path": {"before": {"eV_against_the_top_on_the_structures_mesh": -0.06, "parting_Mo1–N6_Å": 2.29, "bonded": "Mo to 4 Mo; N to 1 Mo (×3); C to 1 Mo"}, "top": {"eV_against_the_top_on_the_structures_mesh": 0.0, "parting_Mo1–N6_Å": 2.68, "bonded": "Mo to 4 Mo; N to 1 Mo (×3); C to 1 Mo"}, "after": {"eV_against_the_top_on_the_structures_mesh": -1.12, "parting_Mo1–N6_Å": 4.08, "bonded": "Mo to 4 Mo; N to 2 Mo; N to 1 Mo (×2)"}}, "at_the_top": {"bonds_to_the_slab_Å": {"Mo1–Mo(s)": [2.51, 2.96, 2.98, 3.11], "N6–Mo(s)": [2.05], "N24–Mo(s)": [2.26], "N33–Mo(s)": [2.12], "C34–Mo(s)": [2.68]}, "own_bonds_Å": {"C2–N6": 1.47, "N6–C7": 1.47, "Mo1–N15": 2.04, "C11–N15": 1.45, "N15–C16": 1.46, "Mo1–C20": 2.49, "Mo1–H21": 2.16, "C20–H21": 1.14, "Mo1–N24": 2.12, "C20–N24": 1.45, "N24–C25": 1.47, "Mo1–N33": 2.22, "C29–N33": 1.47, "N33–C34": 1.46}, "bader_charge_e": -0.61, "bader_charges_e": {"Mo1": 1.15, "C2": 0.3, "N6": -1.08, "C7": 0.31, "C11": 0.35, "N15": -1.03, "C16": 0.33, "C20": 0.26, "N24": -1.09, "C25": 0.3, "C29": 0.31, "N33": -1.07, "C34": 0.26}, "work_function_eV": {"the_layer_alone": 5.09, "with_it": 3.63}, "wavenumbers_cm-1": "128i 54 70 73 88 105 113 132 150 156 160 166 178 184 192 207 219 224 233 252 258 265 275 280 285 301 313 315 321 328 366 391 415 425 454 496 500 515 523 886 898 907 923 990 1006 1017 1020 1034 1041 1050 1053 1087 1091 1093 1097 1111 1114 1119 1123 1172 1172 1196 1208 1314 1331 1368 1373 1378 1391 1394 1396 1404 1405 1408 1417 1418 1423 1425 1432 1434 1439 1441 1446 1450 1454 1458 1483 2530 2667 2843 2851 2852 2869 2871 2883 2884 2885 2894 2897 2928 2933 2943 2943 2945 2964 2997 3004 3010 3023 3068 3107", "to_the_nearest_spectators_Å": ["H22–H(l) 1.76", "H31–H(l) 2.26", "H37–H(l) 2.32"], "structure_Å": "Mo1 0.00 0.00 1.83; C2 -3.43 0.49 2.84; H3 -3.63 1.43 2.30; H4 -2.92 0.72 3.79; H5 -4.42 0.05 3.07; N6 -2.64 -0.43 2.02; C7 -2.77 -1.78 2.58; H8 -2.10 -2.49 2.08; H9 -2.56 -1.77 3.66; H10 -3.81 -2.16 2.46; C11 0.02 0.93 4.87; H12 -0.83 0.89 5.58; H13 0.04 1.93 4.43; H14 0.94 0.80 5.48; N15 -0.08 -0.11 3.87; C16 -0.17 -1.39 4.56; H17 -0.30 -2.23 3.86; H18 -1.03 -1.40 5.26; H19 0.73 -1.58 5.17; C20 1.77 -1.73 2.12; H21 0.70 -2.04 1.85; H22 2.35 -2.54 1.64; H23 1.91 -1.77 3.21; N24 2.06 -0.42 1.58; C25 3.21 0.15 2.31; H26 4.09 -0.51 2.18; H27 2.98 0.23 3.40; H28 3.48 1.13 1.92; C29 -1.34 3.00 2.45; H30 -1.51 2.90 3.54; H31 -2.25 2.70 1.92; H32 -1.17 4.07 2.22; N33 -0.19 2.21 2.00; C34 1.03 2.92 2.35; H35 1.11 3.89 1.77; H36 1.08 3.24 3.41; H37 1.92 2.29 2.19; Mo(s) -0.41 -1.34 -0.78; Mo(s) 1.90 -0.04 -0.64; Mo(s) -2.39 0.08 0.05; Mo(s) -0.02 1.67 -0.04; Mo(s) 2.37 3.07 0.03; H(l) 2.22 -3.55 0.21; H(l) -2.84 3.60 -0.07; H(l) 3.55 3.73 1.38"}}, "notes": ["On the clean face's lowest proposed path DFT found no saddle, as it only falls towards the products, so there is no top to compare.", "In RPBE the reactant lies above the free molecule at this structure, so barriers and rates from that state mean little there."], "doubts": ["Some of these results are doubtful; see the notes after them."], "notes_on_the_results": {"doubts": ["In rev-vdW-DF2 1 of 4 starts of Mo(N(CH3)2)4* on the clean face didn't stay as they were. The lowest of those became Mo(N(CH3)2)2* + 2 N(CH3)2*, 1.67 eV below the given state, which may be short-lived."]}, "run_times": ["a search for a fragment's layers with the learned potential PET-MAD (139 atoms): 1,909 s on 16 vCPUs (AMD EPYC).", "anneals by molecular dynamics, and relaxations with a learned potential, and not DFT (117 atoms): 124 s on one shared H100.", "relaxations with a learned potential, and not DFT (117 atoms): 2 s on one shared H100.", "rev-vdW-DF2 relaxation of a slab in our DFT code, 4 runs (117 atoms): 101 to 269 s each on 16 vCPUs (AMD EPYC, Intel Xeon).", "rev-vdW-DF2 single point on a slab in our DFT code, with a search for lower electronic states, 4 runs (117 to 154 atoms): 110 to 1,369 s each on 16 vCPUs (AMD EPYC, Intel Xeon).", "a search for a fragment's poses with the learned potential PET-MAD (136 atoms): 3,778 s on 16 vCPUs (Intel Xeon).", "a search for a step's saddles with the learned potential PET-MAD, 2 runs (136 to 154 atoms): 1,074 to 2,618 s each on 16 vCPUs (AMD EPYC).", "a search for a fragment's poses among spectators with the learned potential PET-MAD (154 atoms): 1,483 s on 16 vCPUs (AMD EPYC).", "rev-vdW-DF2 search for a saddle and its ends in our DFT code, with the learned potential PET-MAD choosing the steps (154 atoms): 6,282 s on 16 vCPUs (Intel Xeon).", "r²SCAN+rVV10 single point on a slab in our DFT code, with a search for lower electronic states, 2 runs (117 to 154 atoms): 476 to 939 s each on 16 vCPUs (Intel Xeon).", "optB88-vdW single point on a slab in our DFT code, with a search for lower electronic states, 2 runs (117 to 154 atoms): 110 to 147 s each on 16 vCPUs (AMD EPYC, Intel Xeon).", "RPBE single point on a slab in our DFT code, with a search for lower electronic states, 2 runs (117 to 154 atoms): 72 to 241 s each on 16 vCPUs (AMD EPYC, Intel Xeon).", "rev-vdW-DF2 force constants of an adsorbate by finite differences in our DFT code, 7 runs (154 atoms): 1,289 to 1,957 s each on 16 vCPUs (AMD EPYC)."]}